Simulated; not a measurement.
{"formula": "Bi2Po2Se", "space_group": "R-3m", "property": "one free layer's structure and bands, and the energy to peel it off the crystal", "method": {"name": "r²SCAN+rVV10, with HSE06 for the gap that is marked so", "program": "dft", "known_error": "In our tests its exfoliation energies lay within the wide scatter of measurements for three crystals and 35% under the one measurement for a fourth, the gaps of 11 monolayers were on average a fifth narrower than tunnelling spectra give on a substrate (which itself narrows them), and the ionisation energies of three dichalcogenides were within 0.15 eV of the usual values on a substrate, so that with the narrow gaps their affinities came out 0.4 to 0.6 eV too large, while wide-gap BN's ionisation energy was 1.5 eV too small. Those tests were all without HSE06."}, "notes": ["The layer's other figures leave out spin–orbit coupling.", "The layer was relaxed with about 14 Å of vacuum between its images, keeping its symmetry, and wasn't tested for distortions or unstable vibrations. Its cell is converged to about 0.3% by its stress, with any steps made between relaxations in fixed cells.", "The space group and the ground state are the bulk crystal's, as are the sizes of the errors in the later notes, though their warnings about the method hold for the layer too.", "The remaining notes are on the crystal's structure and ground state.", "Nearly all the compounds of Po from which the hull is built are copies of like elements' compounds, so a missing competing phase is likelier than usual.", "Without spin–orbit coupling, the gap in r²SCAN+rVV10 of a compound of Pb, Bi or Po can be far wider than the real one, as it is in PbTe and Bi₂Te₃.", "With spin–orbit coupling a gap in r²SCAN+rVV10 is usually too narrow, so it needn't be nearer the real one than the gap without."], "caution": "Some of these results are doubtful; see the notes after them.", "structure": {"free_layer": {"layer_group_in_its_standard_setting": "p-3m1", "cell": {"a": 4.344, "b": 4.344, "gamma": 120.0}, "columns": ["element", "x", "y", "height_Å"], "atoms": [["Bi", 0.6667, 0.3333, -1.825], ["Bi", 0.3333, 0.6667, 1.825], ["Po", 0.3333, 0.6667, -3.666], ["Po", 0.6667, 0.3333, 3.666], ["Se", 0.0, 0.0, 0.0]], "relaxed_in": "r²SCAN+rVV10"}, "bulk_crystal": {"cell": {"a": 4.368, "c": 31.003}, "sites": [["Bi", "6c", 0, 0, 0.3917], ["Po", "6c", 0, 0, 0.2156], ["Se", "3a", 0, 0, 0]], "relaxed_in": "r²SCAN+rVV10", "starting_structure": "a guess, made by putting other elements into another crystal's structure, with its cell estimated from like compounds, by learned potentials and a fit to DFT's volumes"}}, "values": {"exfoliation_energy_meV_per_Å2": 22.3, "exfoliation_energy_meV_per_atom": 74, "layer_band_gap_eV": 0.84, "layer_gap_is_direct": false, "layer_least_direct_gap_eV": 1.11, "layer_valence_top_at": "a point 0.2 of the way from Γ to K", "layer_conduction_bottom_at": "Γ", "layer_band_gap_hse06_eV": 1.0, "layer_band_gap_with_spin_orbit_eV": 0.05, "layer_ionisation_energy_eV": 5.1, "layer_electron_affinity_eV": 4.27, "layer_magnetic_order": "none", "layer_thickness_between_outermost_nuclei_Å": 7.33, "layer_strain_when_freed_percent": -0.5, "layer_spacing_in_the_crystal_Å": 10.33, "shortest_contact_between_layers_Å": 3.95}, "ground_state": {"method": "r²SCAN+rVV10", "program": "dft", "energy_above_hull_meV_per_atom": 0, "magnetic_order": "none"}, "notes_on_the_results": {"notes": ["Where the edges lie is less sure than the gap, since other valleys may come close.", "In HSE06, by the DFT code, at the same positions and without spin–orbit coupling, the layer's gap is 1.00 eV, indirect by 0.29 eV. The crystal's gap in HSE06 is 0.25 eV.", "In the DFT code's r²SCAN+rVV10, the layer's gap is 0.05 eV with spin–orbit coupling and 0.84 eV without. The gaps alone don't show whether it has inverted the bands.", "The shortest contact between the crystal's layers is Po–Po, which may be partly a chemical bond, unlike those in the van der Waals crystals of our tests.", "The remaining notes are on the crystal's structure and ground state.", "Spin–orbit coupling takes the ground state's density of states at the Fermi level from 0.00 to 0.03 per eV per atom."]}, "run_times": {"this_property": ["r²SCAN+rVV10 single point, 8 runs (5 atoms): from 8 s (36 k-points, cell with vacuum) to 28 s (196 k-points) on 4 vCPUs (AMD EPYC), summing to 2.2 min.", "r²SCAN+rVV10 relaxation in a fixed cell, 3 runs (5 atoms, 49 k-points, cell with vacuum): from 50 s to 60 s (both of those: 3 steps) on 4 vCPUs, summing to 2.8 min.", "r²SCAN+rVV10 single point with band energies, 6 runs (5 atoms, 36 k-points, cell with vacuum): from 12 s (bands at 21 k-points) to 24 s (bands at 32 k-points) on 4 vCPUs, summing to 97 s.", "HSE06 single point with band energies, 5 runs (5 atoms): from 22 s (36 k-points, bands at 1 k-point, cell with vacuum) to 51 s (100 k-points, bands at 3 k-points) on 16 vCPUs (AMD EPYC), summing to 2.8 min.", "r²SCAN+rVV10+SOC single point with band energies, 2 runs (5 atoms, 25 k-points, cell with vacuum): 23 s (bands at 11 k-points) and 44 s (with a search for the band edges over many further k-points) on 16 vCPUs (AMD EPYC).", "Together these used 89 vCPU-minutes."]}}